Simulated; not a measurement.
{"formula": "ZnAs", "space_group": "Pbca", "property": "relaxed structure and ground state", "method": {"name": "rev-vdW-DF2", "program": "VASP 6.6.1", "in_general": "The crystal is relaxed with density functional theory in VASP, a plane-wave PAW code, using rev-vdW-DF2, a nonlocal van der Waals functional, with spin. DFT starts from a learned potential's guess (PET-MAD or PET-OMat) where that lies near the starting structure, and from the starting structure too where the guess goes far. A few collinear magnetic orders are tried wherever a moment survives, and the relaxation keeps the starting symmetry unless such an order lowers it. All this is at 0 K, for perfectly ordered crystals, without zero-point energy, spin–orbit coupling or a Hubbard U. VASP gives the energies, forces and stresses, and our own optimiser moves the atoms and the cell, with the stress corrected for the finite cutoff."}, "values": {"volume_Å3_per_atom": 19.7, "density_g_per_cm3": 5.91, "formation_energy_eV_per_atom": -0.13, "band_gap_eV": 0.23, "least_direct_gap_eV": 0.59, "magnetic_order": "none"}, "structure": {"cell": {"a": 5.723, "b": 7.271, "c": 7.575}, "sites": [["Zn", "8c", 0.0422, 0.1174, 0.1333], ["As", "8c", 0.1369, 0.5744, 0.8978]], "relaxed_in": "rev-vdW-DF2", "starting_structure": "a measured one from the Crystallography Open Database", "before_relaxation": {"space_group": "Pbca", "cell": {"a": 5.673, "b": 7.275, "c": 7.557}, "sites": [["Zn", "8c", 0.0414, 0.1202, 0.1355], ["As", "8c", 0.1382, 0.5727, 0.8992]]}}, "measured": ["Measured at 300 K: a = 5.673 Å, b = 7.275 Å and c = 7.557 Å (Fischer et al., Inorganic Chemistry, 2014; COD 4340532). The relaxed volume is 1.1% larger. In the measured cell, the relaxed fractional coordinates put every atom within 0.03 Å of its measured place."], "notes_on_the_results": {"notes": ["Relaxed ZnAs: space group Pbca, 16 atoms in the primitive cell, 19.70 Å³ per atom, 5.91 g/cm³", "Neighbours: Zn has 4 As at 2.48 to 2.72 Å and 1 Zn at 2.69 Å [ZnAs₄, with angles of 88 to 132°]. As has 1 As at 2.45 Å and 4 Zn at 2.48 to 2.72 Å.", "Formation energy: −0.130 eV per atom, from hcp Zn (space group P6_3/mmc) and grey As (space group R-3m).", "Magnetism: no moments survive from a start with parallel spins.", "Band gap (rev-vdW-DF2): 0.23 eV, indirect, from a point near k = (0.43, 0, 0) to a point near k = (0.27, 0.23, 0.12). At their nearest, the two edges' k-points lie 0.28 Å⁻¹ apart. The least direct gap is 0.59 eV, at a point near k = (0.46, 0, 0). Here k is in the reciprocal axes of the conventional cell."]}, "run_times": {"this_calculation": ["VASP, rev-vdW-DF2 single point, 3 runs (16 atoms): from 71 s (72 k-points) to 2.4 min (64 k-points) on 32 vCPUs (AMD EPYC), summing to 4.8 min.", "The learned potential PET-OMat, finite-difference Hessian to precondition DFT's relaxation, 2 runs (16 atoms): 10 s each on 4 vCPUs (AMD EPYC).", "VASP, rev-vdW-DF2 relaxation, 2 runs (16 atoms, 5 steps): 4.2 min (36 k-points) and 5.3 min (72 k-points) on 32 vCPUs.", "VASP, rev-vdW-DF2 single point with band energies (16 atoms, 72 k-points, bands at 168 k-points): 5.3 min on 32 vCPUs (AMD EPYC).", "Together these used 11 vCPU-hours."]}}